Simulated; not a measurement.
{"formula": "BaCo(CO3)F2", "space_group": "P6_3", "property": "refractive index and optical absorption", "method": {"name": "r²SCAN+U by independent particles, moved to HSE06's gap, without excitons, local fields, phonons or spin–orbit coupling", "program": "dft", "known_error": "We have no test on magnets, and in our tests on 54 other crystals with direct gaps over 1.2 eV, it missed the refractive index measured below the gap by 3% on average."}, "notes": ["In a magnet one shift for all transitions is crude, and those within an ion's own shell, which colour many such crystals, are missing.", "The onsets share the error of HSE06's gap. In our tests on 44 magnetic insulators of 3d metals, HSE06 missed the measured gap, mostly an edge of absorption, by 0.7 eV on average, and was usually too wide.", "The remaining notes are on the crystal's structure and ground state.", "In our tests on oxides, the gap in r²SCAN with a U missed measured ones by 0.5 eV on average, and was about as often too wide as too narrow.", "r²SCAN+U can choose the wrong magnetic order, or give one to a crystal that really has none.", "With a U, an order of the d orbitals can distort a crystal far more than it really does."], "caution": "Some of these results are doubtful; see the notes after them.", "structure": {"cell": {"a": 4.866, "c": 9.827}, "sites": [["Ba", "2a", 0, 0, 0], ["Co", "2b", "1/3", "2/3", 0.248], ["C", "2b", "1/3", "2/3", 0.7585], ["O", "6c", 0.1082, 0.3768, 0.7583], ["F", "2b", "1/3", "2/3", 0.0482], ["F", "2b", "1/3", "2/3", 0.4575]], "relaxed_in": "r²SCAN+U (U = 2.3 eV on Co)", "starting_structure": "a calculated one from the Open Quantum Materials Database"}, "values": {"refractive_index_at_long_wavelengths": 1.68, "electronic_permittivity": 2.81, "refractive_index_at_589_nm": 1.69, "refractive_index_at_589_nm_by_polarisation": {"across c": 1.73, "along c": 1.62}, "birefringence_at_long_wavelengths": 0.108, "birefringence_at_589_nm": 0.115, "abbe_number": 59, "onset_of_direct_absorption_at_1_per_μm_eV": 5.16, "onset_above_band_gap_eV": 0.1, "onset_of_direct_absorption_at_10_per_μm_eV": 6.08, "direct_absorption_at_589_nm_per_μm": 0, "efficiency_of_an_ideal_solar_cell_0.5_μm_thick_by_direct_absorption_percent": 0.0}, "ground_state": {"method": "r²SCAN+U", "program": "dft", "energy_above_hull_meV_per_atom": 11, "magnetic_order": "antiferromagnetic"}, "notes_on_the_results": {"notes": ["Every transition is moved up by 1.12 eV, which makes the least direct gap 5.10 eV, as in HSE06. The band gap in HSE06 is 5.05 eV, and without phonons nothing is absorbed between the two.", "The transition across r²SCAN+U's least direct gap is forbidden or nearly so: its Kane energy 2|p|²/m is under 0.01 eV. No transition at that point up to 3.0 eV higher has a mean Kane energy of 1 eV.", "Some polarisation reaches 1 per μm at 5.11 eV, and at 5.24 eV all of them do, a spread of 0.13 eV. By axis, it is first reached at 5.13 eV across c and 5.24 eV along c. In between, the strongest absorption falls back to 2.0 per μm, at 5.20 eV.", "Up to 12 eV, the mean ε₂, smoothed by 0.1 eV, has peaks of 0.49 at 6.0 eV, 1.0 at 7.2 eV and 4.1 at 9.1 eV.", "The order of its spins splits polarisations that the given structure makes alike, so the spread of the onsets is unsure, and the birefringence may owe something to that order.", "The remaining notes are on the crystal's structure and ground state.", "The crystal's relaxation began in space group P6_3/m with 16 atoms in the primitive cell, and didn't keep that symmetry."]}, "run_times": {"this_property": ["HSE06 single point with band energies (32 atoms, 16 k-points, bands at 4 k-points, spin-polarised): 1.9 min on 16 vCPUs (AMD EPYC).", "r²SCAN+U single point with independent-particle optics (32 atoms, 128 k-points, 256 bands, k·p interpolation between the k-points, spin-polarised): 5.0 min on 16 vCPUs (AMD EPYC).", "r²SCAN+U single point with independent-particle optics (32 atoms, 128 k-points, 1 k-point for the optics, 93 empty bands, spin-polarised): 2.1 min on 16 vCPUs (AMD EPYC).", "Together these used 2.4 vCPU-hours."]}}